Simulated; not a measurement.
{"reaction": "W(O)H4 → W(O)H3 + H", "what": "Loss of H from tetrahydridooxotungsten as a radical, in the gas", "about": "Each species is calculated as one uncharged molecule in vacuum, in its lowest form found, whatever its form in a real solid, liquid or vapour. Molecules are chosen to fill series, and some have never been made.", "series": ["Loss of X from W(O)X4 as a radical, in the gas"], "method": {"program": "The DFT code, in Gaussian basis sets, with all electrons and scalar relativity (X2C).", "structures": "Shapes, conformers and spins were searched with the learned potential OrbMol-v2. The lowest few of each spin were then relaxed in PBE0-D3(BJ), which also gave the harmonic vibrations. That used x2c-TZVPPall on C and H, and the energies' basis on other atoms.", "energies": "Single points on those structures, each with a search for lower electronic states, in x2c-TZVPPall (quadruple zeta from K on) with added diffuse functions, and with no counterpoise correction. Open shells are unrestricted, and so is a singlet where that lowers it. Each species has the spin that is lowest in ωB97M-V, which is the main method. ωB97M(2) is a double hybrid. Its second-order term can fail badly for a partly filled d shell, above all in the first row.", "CCSD(T)": "On restricted Hartree–Fock orbitals, in x2c-TZVPPall, plus MP2's change on going to x2c-QZVPPall with added diffuse functions. Hf to Hg instead have cc-pwCVTZ-PP and cc-pwCVQZ-PP, with core potentials. The valence is correlated, with any shells just under it, and the rest is frozen. It isn't extrapolated to a complete basis.", "thermal_terms": "An ideal gas at 1 bar, of rigid rotors with PBE0-D3(BJ)'s unscaled harmonic vibrations. The entropy of modes under about 100 cm⁻¹ is damped by Grimme's formula. Only one conformer counts, so entropies and free energies of floppy molecules are rough. All the methods share these terms, and the spin–orbit shift.", "charges_and_bond_orders": "Intrinsic charges and spin populations come from the DFT code's own form of intrinsic atomic orbitals, and bond orders are Wiberg–Mayer indices in similar orbitals.", "spin_orbit_coupling": "Its shift is that of self-consistent two-component PBE0, in a triple-zeta basis with spin–orbit core potentials on heavy atoms. A light degenerate radical has its first-order lowering instead, and a free F, Cl or Br atom has its hydride's shift plus that lowering (an atom's from the DFT code's built-in PBE atom)."}, "check_against_measurements": "This reaction counts as unchecked, as the check had too few cases like it. On 30 measured transition metals' bond enthalpies (nearly all to F, Cl or methyl, and none of them to Zr or Hf), ωB97M-V is off by a mean of 18 kJ/mol (4.8%), and passes the marks that were set beforehand.", "check_of_the_search": "Of 139 random reactions that were searched again, with 2.5 times the effort and other random starts, 0 of 263 species and 2 of 32 saddles came out over 4 kJ/mol lower. The largest fall in a barrier was 41 kJ/mol (13%). The reaction enthalpies moved by a mean of 0.1 kJ/mol (0.04%). That leaves out 1 whose repeat hadn't ended.", "products_less_reactants": {"enthalpy_at_298_K_kJ_per_mol": {"ωB97M-V": 263.5, "PBE0-D3(BJ)": 262.5, "r²SCAN-D4": 269.0, "ωB97M(2)": 272.8, "CCSD(T)": 271.3}, "agreement": "The 5 values agree on its sign. They span 10 kJ/mol, or 4% of ωB97M-V's.", "its_parts_kJ_per_mol": {"ωB97M-V electronic energy": 284.1, "spin–orbit shift": -0.5, "PBE0-D3(BJ) zero-point energy": -27.0, "heating to 298 K": 6.9}, "PBE0-D3(BJ)_entropy_at_298_K_J_per_mol_K": 125, "ωB97M-V_Gibbs_energy_at_1_bar_kJ_per_mol": {"298 K": 226, "500 K": 201, "700 K": 174}, "D3(BJ)_dispersion's_part_of_PBE0's_value_kJ_per_mol": 1.7}, "the_broken_bond_in_PBE0-D3(BJ)": {"ligand": "H", "distances_Å": {"W–H": 1.764}, "bond_order": 0.73, "relaxed_force_constant_N_per_m": 205, "ligand's_intrinsic_charge_e": -0.35, "ligand's_Bader_charge_e": -0.47, "electronic_energy_to_part_the_unrelaxed_fragments_kJ_per_mol": 354, "their_relaxation_afterwards_kJ_per_mol": {"the rest": -72, "the ligand": 0}}, "ceilings_on_the_rate": {"method": "A rough ceiling, as no path was searched: the equilibrium constant, times the rate at which the two products would rejoin if every collision of hard spheres 5 Å across did so, and at most kT/h. A barrier to rejoining, a change of spin or the need to line up makes the real rate lower, perhaps by powers of ten. It's the forward rate alone, in the high-pressure limit, so a small molecule at a reactor's pressure can be far slower, and a surface far faster. The rates aren't checked against measurements, and an error of 10 kJ/mol changes one 8-fold at 300 °C. The methods share their entropies, whose error can be tenfold too, and isn't in the spread.", "200 °C": {"log10_of_the_rate_per_s": {"ωB97M-V": -12.0, "PBE0-D3(BJ)": -11.8, "r²SCAN-D4": -12.6, "ωB97M(2)": -13.0, "CCSD(T)": -12.8}, "spread_across_methods_in_powers_of_ten": 1.1, "in_ωB97M-V": {"set_by": "the products' parting", "ΔH_kJ_per_mol": 266, "log10_of_the_prefactor_of_exp(−ΔH/RT)_per_s": 17.5}}, "300 °C": {"log10_of_the_rate_per_s": {"ωB97M-V": -6.9, "PBE0-D3(BJ)": -6.8, "r²SCAN-D4": -7.4, "ωB97M(2)": -7.7, "CCSD(T)": -7.6}, "spread_across_methods_in_powers_of_ten": 0.9, "in_ωB97M-V": {"set_by": "the products' parting", "ΔH_kJ_per_mol": 268, "log10_of_the_prefactor_of_exp(−ΔH/RT)_per_s": 17.5}}, "400 °C": {"log10_of_the_rate_per_s": {"ωB97M-V": -3.3, "PBE0-D3(BJ)": -3.2, "r²SCAN-D4": -3.7, "ωB97M(2)": -4.0, "CCSD(T)": -3.9}, "spread_across_methods_in_powers_of_ten": 0.8, "in_ωB97M-V": {"set_by": "the products' parting", "ΔH_kJ_per_mol": 269, "log10_of_the_prefactor_of_exp(−ΔH/RT)_per_s": 17.6}}}, "species": [{"species": "W(O)H4", "name": "tetrahydridooxotungsten", "formula": "H4OW", "spin": "singlet", "starts_relaxed": {"by the learned potential": 16, "by DFT, until clearly higher": 4}, "in_PBE0-D3(BJ)": {"bonds_to_the_centre": [{"ligand": "O", "count": 1, "distances_Å": {"W–O": 1.665}, "bond_order": 2.08, "relaxed_force_constant_N_per_m": 1006, "ligand's_intrinsic_charge_e": -0.46}, {"ligand": "H", "count": 2, "distances_Å": {"W–H": 1.679}, "bond_order": 0.86, "relaxed_force_constant_N_per_m": 245, "ligand's_intrinsic_charge_e": -0.11}, {"ligand": "H", "count": 1, "distances_Å": {"W–H": 1.764}, "bond_order": 0.73, "relaxed_force_constant_N_per_m": 205, "ligand's_intrinsic_charge_e": -0.35}, {"ligand": "H", "count": 1, "distances_Å": {"W–H": 1.69}, "bond_order": 0.7, "relaxed_force_constant_N_per_m": 237, "ligand's_intrinsic_charge_e": -0.12}], "angles_degrees": {"H–W–H": [59, 110, 111, 119, 133], "H–W–O": [99, 109, 118]}, "centre's_charge_e": {"intrinsic": 1.16, "Bader": 2.09}, "dipole_moment_D": 1.77, "highest_filled_level_eV": -8.43, "orbital_gap_eV": 5.17, "zero_point_energy_kJ_per_mol": 84.7, "entropy_at_298_K_J_per_mol_K": 281, "strongest_harmonic_infrared_bands_[cm⁻¹,km/mol]": [[195, 127], [1031, 106], [1104, 121], [1884, 237], [2089, 108]], "atoms_Å": "W 0.000 0.000 0.000; O 0.221 1.206 -1.126; H 1.514 0.027 0.725; H -1.308 0.645 0.832; H -0.380 -1.622 -0.580; H 0.201 0.646 1.548"}}, {"species": "W(O)H3", "name": "trihydridooxotungsten", "formula": "H3OW", "spin": "doublet", "⟨S²⟩_in_ωB97M-V": 0.755, "starts_relaxed": {"by the learned potential": 16, "by DFT, until clearly higher": 6}, "in_PBE0-D3(BJ)": {"bonds_to_the_centre": [{"ligand": "O", "count": 1, "distances_Å": {"W–O": 1.665}, "bond_order": 2.09, "relaxed_force_constant_N_per_m": 982, "ligand's_intrinsic_charge_e": -0.47}, {"ligand": "H", "count": 1, "distances_Å": {"W–H": 1.68}, "bond_order": 0.92, "relaxed_force_constant_N_per_m": 235, "ligand's_intrinsic_charge_e": -0.15}, {"ligand": "H", "count": 1, "distances_Å": {"W–H": 1.718}, "bond_order": 0.81, "relaxed_force_constant_N_per_m": 117, "ligand's_intrinsic_charge_e": -0.27}, {"ligand": "H", "count": 1, "distances_Å": {"W–H": 1.746}, "bond_order": 0.78, "relaxed_force_constant_N_per_m": 140, "ligand's_intrinsic_charge_e": -0.33}], "angles_degrees": {"H–W–H": [89, 111, 125], "H–W–O": [98, 111, 116]}, "centre's_charge_e": {"intrinsic": 1.22, "Bader": 2.01}, "centre's_intrinsic_spin_population": 1.08, "dipole_moment_D": 1.98, "highest_filled_level_eV": -6.91, "orbital_gap_eV": 3.68, "zero_point_energy_kJ_per_mol": 57.7, "entropy_at_298_K_J_per_mol_K": 291, "strongest_harmonic_infrared_bands_[cm⁻¹,km/mol]": [[103, 45], [1094, 154], [1902, 211], [1969, 109], [2081, 69]], "atoms_Å": "W 0.000 0.000 0.000; O 0.495 -1.564 -0.287; H 0.292 0.613 -1.537; H 1.296 0.954 0.601; H -1.675 0.193 0.452"}}, {"species": "H", "name": "hydrogen atom", "formula": "H", "smiles": "[H]", "spin": "doublet", "⟨S²⟩_in_ωB97M-V": 0.75}], "run_times": ["search over shapes, conformers and spins, with the learned potential OrbMol-v2, 2 runs (5 to 6 atoms): 15 to 19 s each on 4 vCPUs (AMD EPYC).", "PBE0-D3(BJ) relaxations and vibrations, in the DFT code, 3 runs (1 to 6 atoms): 4 to 736 s each on 4 vCPUs (AMD EPYC, Intel Xeon).", "single points in four functionals, with PBE0's charges and bond orders, in the DFT code, 3 runs (1 to 6 atoms): 7 to 109 s each on 4 vCPUs (AMD EPYC, Intel Xeon).", "PBE0 single points without and with spin–orbit coupling, in the DFT code, 3 runs (1 to 6 atoms): 3 to 23 s each on 4 vCPUs (AMD EPYC).", "CCSD(T) in a triple-zeta basis, and MP2 in a quadruple-zeta one, in the DFT code, 2 runs (5 to 6 atoms): 19 to 48 s each on 8 vCPUs (AMD EPYC).", "CCSD(T) in a triple-zeta basis, and MP2 in a quadruple-zeta one, in the DFT code (1 atoms): 2 s on 4 vCPUs (AMD EPYC).", "PBE0-D3(BJ) single points of the two unrelaxed fragments, in the DFT code (5 atoms): 15 s on 4 vCPUs (AMD EPYC)."]}